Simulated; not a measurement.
{"formula": "Ca5As4P4", "space_group": "C2/m", "property": "lattice thermal conductivity", "of": {"temperature_K": 300}, "method": {"name": "the phonons' Boltzmann equation with three-phonon, four-phonon and isotope scattering, and wave-like tunnelling between branches, on forces from r²SCAN", "program": "The DFT code, phono3py 4.13 and FourPhonon 1.3, with our own scripts for the force constants", "known_error": "In our test of r²SCAN near 300 K on 44 crystals that are bonded in three dimensions, it lay typically 13% above single crystals' measured values and 50% above polycrystals', and one in ten was off by a factor of 2."}, "notes": ["As and P are ordered here on sites with like surroundings, over which a real sample may mix them at random. The conductivity is the ordered model's. Scattering by disorder is left out, so the disordered alloy's may be several times lower, above all where it mixes unlike masses.", "The conductivity is a mean over directions, for the perfect lattice as it is at 0 K, whether or not that survives to this temperature.", "The force constants were fitted to the forces in 108 randomly displaced supercells, with Born charges found by perturbation theory with r²SCAN.", "The strongest bonds set the cubic forces' share, which says little of a loosely held atom.", "The carriers' medians are weighted by the heat that each mode carries, and that of the free path needn't be the product of the other two. These medians follow whichever modes still carry the heat, so more scattering can raise them.", "Branches are counted from the lowest at each wavevector.", "The phonons' mesh has 630 wavevectors, and a listed mode's share of the heat is that of all its equivalent wavevectors together. The modes nearest Γ also stand for the longer waves that the mesh misses, so their shares, and those of the lowest frequencies, depend on the mesh.", "Tunnelling between branches is in the conductivity, and is left out of the shares of the heat and of the medians.", "An element's sites are numbered in the order in which the structure lists them.", "Wavevectors q are in the reciprocal axes of the conventional cell. After ≡ comes the shortest equivalent one.", "The remaining notes are on the crystal's structure and ground state.", "The gap in r²SCAN is typically 20 to 30% too narrow, by our tests."], "structure": {"cell": {"a": 7.038, "b": 12.196, "c": 7.623, "beta": 108.37}, "sites": [["Ca", "2a", 0, 0, 0], ["Ca", "4g", 0, 0.3297, 0], ["Ca", "4h", 0, 0.1619, 0.5], ["As", "8j", 0.2349, 0.3439, 0.7406], ["P", "4i", 0.279, 0, 0.7402], ["P", "4i", 0.454, 0, 0.3394]], "relaxed_in": "r²SCAN", "starting_structure": "a calculated one, made by putting other elements into a structure from the Materials Project or the Crystallography Open Database and relaxing it with the learned potential PET-OMat"}, "values": {"conductivity_W_per_m_K": 3.4, "conductivity_by_axis_W_per_m_K": {"a": 3.3, "b": 3.1, "c": 3.9}, "isotopically_pure_conductivity_W_per_m_K": 3.4, "conductivity_in_100_nm_grains_W_per_m_K": 2.4, "conductivity_by_axis_within_one_100_nm_grain_W_per_m_K": {"a": 2.4, "b": 2.0, "c": 2.7}, "frequency_below_which_heat_is_carried_in_100_nm_grains_cm-1": {"50%": 87, "90%": 160}, "percent_of_heat_by_the_lowest_three_branches_in_100_nm_grains": 45, "lattice_thermal_diffusivity_mm2_per_s": 2.1, "isochoric_heat_capacity_MJ_per_m3_K": 1.59, "heat_carriers": {"median_free_path_nm": 25, "median_speed_km_per_s": 2.8, "median_lifetime_ps": 8.4, "percent_of_heat_capacity_that_carries_half_the_heat": 0.88}, "frequency_below_which_heat_is_carried_cm-1": {"50%": 54, "90%": 141}, "percent_of_heat_by_frequency_cm-1": {"0 to 20": 5, "20 to 40": 31, "40 to 60": 18, "60 to 80": 7, "80 to 100": 10, "100 to 120": 12, "120 to 140": 8, "140 to 160": 3, "160 to 180": 2, "over 180": 5}, "percent_of_heat_by_branch": {"1": 28, "2": 16, "3": 17, "4": 3, "5": 4, "6": 3, "7 to 39": 29}, "modes_that_carry_the_most_heat": [{"branch": 1, "at": "q = (0, 1/5, 0)", "equivalent_wavevectors": 2, "frequency_cm-1": 16, "speed_km_per_s": 2.9, "lifetime_ps": 230, "percent_of_heat": 4.2}, {"branch": 3, "at": "q = (0, 0, 1/7)", "equivalent_wavevectors": 2, "frequency_cm-1": 35, "speed_km_per_s": 5.3, "lifetime_ps": 56, "percent_of_heat": 4.1}, {"branch": 1, "at": "q = (0, 1/5, 1/7)", "equivalent_wavevectors": 4, "frequency_cm-1": 27, "speed_km_per_s": 3.0, "lifetime_ps": 87, "percent_of_heat": 3.4}, {"branch": 1, "at": "q = (1/9, 1/5, 0)", "equivalent_wavevectors": 4, "frequency_cm-1": 23, "speed_km_per_s": 3.0, "lifetime_ps": 90, "percent_of_heat": 3.1}, {"branch": 3, "at": "q = (1/9, 0, 0)", "equivalent_wavevectors": 2, "frequency_cm-1": 29, "speed_km_per_s": 5.2, "lifetime_ps": 41, "percent_of_heat": 2.5}, {"branch": 1, "at": "q = (1/9, 0, −1/7)", "equivalent_wavevectors": 2, "frequency_cm-1": 20, "speed_km_per_s": 2.8, "lifetime_ps": 110, "percent_of_heat": 2.1}, {"branch": 2, "at": "q = (1/9, 0, −1/7)", "equivalent_wavevectors": 2, "frequency_cm-1": 23, "speed_km_per_s": 3.1, "lifetime_ps": 78, "percent_of_heat": 1.9}, {"branch": 3, "at": "q = (0, 1/5, 0)", "equivalent_wavevectors": 2, "frequency_cm-1": 30, "speed_km_per_s": 5.4, "lifetime_ps": 27, "percent_of_heat": 1.8}], "heat_capacity_weighted_anharmonic_linewidth_percent_of_frequency": 2.1, "cubic_forces_at_classical_thermal_displacements_percent_of_harmonic": 18, "four_phonon_percent_of_heat_carrying_phonons_scattering": 14, "tunnelling_percent_of_conductivity": 7}, "ground_state": {"method": "r²SCAN", "program": "dft", "energy_above_hull_meV_per_atom": 0, "magnetic_order": "none"}, "notes_on_the_results": {"notes": ["The conductivity would be 25% higher without four-phonon scattering, and unchanged in the relaxation-time approximation.", "Our own correction for the longest sound waves, which phono3py's mesh samples poorly, gives 13% of the conductivity.", "The grains' walls are taken to scatter every phonon. The conductivity in grains includes 0.23 W/(m K) of tunnelling, which was calculated again with the walls' scattering added to the modes' widths. The values by axis within one grain include tunnelling.", "Tunnelling isn't calculated again for the mean values without four-phonon scattering and with one isotope of each element, but is held at 0.23 W/(m K).", "By the fitted force constants, the lowest optical mode at Γ is 67 cm⁻¹, with 92% of its kinetic energy on Ca (83% on Ca1); and the lowest mode of the waves that double the cell, at the zone-boundary point q = (1, 0, 0) ≡ (0, 1, 0), is 57 cm⁻¹, with 52% of its kinetic energy on Ca (37% on Ca1), 37% on As and 11% on P. A mode can be low because its atoms are heavy, so these shares needn't show which atom is held most loosely.", "A separate calculation of its harmonic spectrum, by frozen waves, found no imaginary mode at its own wavevectors."]}, "run_times": {"this_property": ["Drawing of randomly displaced supercells: 2 s on 4 vCPUs (AMD EPYC).", "r²SCAN single point, 108 runs: from 7 s (39 atoms, 9 k-points) to 39 s (65 atoms, 16 k-points) on 16 vCPUs (AMD EPYC), summing to 26 min.", "r²SCAN single point, 4 runs (39 atoms, 6 k-points): 19 to 21 s each on 4 vCPUs (AMD EPYC), summing to 81 s.", "r²SCAN DFPT permittivity and Born charges with their ground state (13 atoms, 100 k-points, further k-points of its own for the field's response): 66 s on 16 vCPUs (AMD EPYC).", "phono3py and FourPhonon, phonon Boltzmann transport with three-phonon scattering and randomly sampled four-phonon processes, after a fit of force constants to given forces (13 atoms, 630 three-phonon q-points): 6.9 min on 16 vCPUs (AMD EPYC).", "Together these used 9.2 vCPU-hours."]}}